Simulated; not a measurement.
{"formula": "YbFe2O4", "space_group": "R-3m", "property": "a calculation that gave no result", "of": "relaxed structure and ground state", "method": {"name": "r²SCAN", "program": "VASP 6.6.1", "in_general": "The crystal is relaxed with density functional theory in VASP, a plane-wave PAW code, using r²SCAN, a meta-GGA functional, with spin. DFT starts from a learned potential's guess (PET-MAD or PET-OMat) where that lies near the starting structure, and from the starting structure too where the guess goes far. A few collinear magnetic orders are tried wherever a moment survives, and the relaxation keeps the starting symmetry unless such an order lowers it. All this is at 0 K, for perfectly ordered crystals, without zero-point energy, spin–orbit coupling, a Hubbard U or long-range dispersion forces. VASP gives the energies, forces and stresses, and our own optimiser moves the atoms and the cell, with the stress corrected for the finite cutoff."}, "notes": ["Its times may leave out other runs that it had begun."], "structure": {"relaxed_in": null, "starting_structure": "a measured one from the Crystallography Open Database", "before_relaxation": {"space_group": "R-3m", "cell": {"a": 3.455, "c": 25.054}, "sites": [["Yb", "3a", 0, 0, 0], ["Fe", "6c", 0, 0, 0.215], ["O", "6c", 0, 0, 0.1292], ["O", "6c", 0, 0, 0.2925]]}}, "notes_on_the_results": {"notes": ["It was stopped before it finished."]}, "run_times": {"this_calculation": ["VASP, r²SCAN single point, 8 runs (light settings): from 32 min (7 atoms, 64 k-points, spin-polarised) to 2.6 h (14 atoms, 100 k-points, spin-polarised) on 4 vCPUs (AMD EPYC), summing to 12 h.", "VASP, r²SCAN single point, 6 runs (spin-polarised): from 21 min (7 atoms, 675 k-points) to 2.6 h (14 atoms, 100 k-points, light settings) on 16 vCPUs, summing to 9.9 h.", "The learned potential PET-OMat, finite-difference Hessian to precondition DFT's relaxation, 4 runs: from 11 s (14 atoms) to 13 s (7 atoms) on 4 vCPUs (AMD EPYC), summing to 46 s.", "VASP, r²SCAN relaxation (7 atoms, 338 k-points, spin-polarised, 4 steps): 60 min on 16 vCPUs (AMD EPYC).", "VASP, r²SCAN single point, with its SCF unconverged, 2 runs (14 atoms, 100 k-points, spin-polarised, light settings): 2.5 to 2.7 h each on 16 vCPUs (AMD EPYC).", "VASP, check of an input that wasn't run, unfinished, 4 runs: 1 to 2 s each on 16 vCPUs (AMD EPYC), summing to 7 s.", "VASP, r²SCAN relaxation, with its SCF unconverged, 6 runs (14 atoms, spin-polarised): from 1.7 h (120 k-points) to 4.0 h (135 k-points) on 16 vCPUs (AMD EPYC), summing to 17 h.", "VASP, r²SCAN single point, unfinished, 3 runs (14 atoms, 392 k-points, spin-polarised): 6.0 h each on 16 vCPUs, summing to 18 h.", "Together these used 861 vCPU-hours."]}}